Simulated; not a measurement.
{"formula": "MnNi3", "space_group": "Pm-3m", "property": "relaxed structure and formation energy", "method": {"name": "r²SCAN", "program": "dft", "known_error": "On magnetic metals in our tests, it missed measured formation enthalpies by 0.08 eV per atom and volumes by 2% on average."}, "notes": ["A learned potential took the relaxation's first steps, and DFT finished it. No distortion of lower symmetry was looked for, except any that an order of spins or orbitals brings, so the crystal may be unstable against one.", "The hull is built from a list of measured and predicted phases of these elements, in the same method. Most of those were relaxed by a learned potential and then loosely by DFT, which in a few left the potential's cell as it was.", "In our tests the cohesive energies of 22 transition metals missed by 0.4 eV per atom on average, and a compound carries its elements' errors in proportion.", "The states at the Fermi level are averaged over about 0.1 eV.", "The formation energy is relative to antiferromagnetic δ-Mn (lower in r²SCAN than its usual form) and ferromagnetic fcc Ni.", "r²SCAN can give a metal moments that are too large, or that the real one lacks, and can choose the wrong order."], "values": {"formation_energy_eV_per_atom": -0.203, "energy_above_hull_meV_per_atom": 0, "cohesive_energy_eV_per_atom": 4.5, "band_gap_eV": 0.0, "states_at_fermi_level_per_eV_per_atom": 0.44, "unenhanced_sommerfeld_coefficient_mJ_per_K2_per_mol_of_atoms": 1.03, "density_g_per_cm3": 8.59, "volume_Å3_per_atom": 11.17, "magnetic_order": "ferromagnetic", "kind_of_order_is_decided_in_this_method": true, "net_moment_μB_per_formula_unit": 5.56, "dimensions_of_bonding": 3, "is_polar": false, "nearest_neighbours_Å": {"Mn–Ni": 2.51}, "neighbours": {"Mn": "12 Ni at 2.51 Å [cuboctahedron]", "Ni": "4 Mn at 2.51 Å and 8 Ni at 2.51 Å [cuboctahedron]"}, "shortest_distances_of_other_pairs_Å": {"Mn–Mn": 3.55}, "lowest_mixture_of_other_formulas": [{"formula": "MnNi5", "space_group": "Cmmm", "share_of_atoms": 0.75, "formation_energy_eV_per_atom": -0.129, "structure_is_from": "Alexandria"}, {"formula": "MnNi", "space_group": "Pm-3m", "share_of_atoms": 0.25, "formation_energy_eV_per_atom": -0.292, "structure_is_from": "the Materials Project"}], "energy_above_that_mixture_meV_per_atom": -33}, "measured": ["Measured at an unlisted temperature: a = 3.593 Å (Buschow et al., Journal of Magnetism and Magnetic Materials 38, 1, 1983; COD 1523338). The relaxed volume is 3.6% smaller.", "The measured ordered moment of its Mn atoms is about 3.5 μB (quoted by Miyanaga et al., Journal of Synchrotron Radiation, 2003).", "The measured ordered moment of its Ni atoms is about 0.31 μB (quoted by Miyanaga et al., Journal of Synchrotron Radiation, 2003). The order that was measured isn't listed here, so this moment says nothing for or against the calculated order.", "An ordered moment that is measured by neutrons includes the orbital part, and in an antiferromagnet is lowered by zero-point fluctuations of the spins, while a calculated one is the spin within a sphere.", "Measured: band gap 0 eV (ordered fcc, metallic, no gap).", "Measured: saturation moment per atom 1.1 μB (Cu3Au type, 0 K, ordered).", "Measured: volume 11.60 Å³/atom (diffraction)."], "structure": {"cell": {"a": 3.549}, "sites": [["Mn", "1a", 0, 0, 0], ["Ni", "3c", 0, 0.5, 0.5]], "relaxed_in": "r²SCAN", "before_relaxation": {"source": "a measured one from the Crystallography Open Database", "space_group": "Pm-3m", "cell": {"a": 3.593}, "sites": [["Mn", "1a", 0, 0, 0], ["Ni", "3c", 0, 0.5, 0.5]]}}, "notes_on_the_results": {"notes": ["Another structure of this formula, one built by analogy with a form of MnPd₃, in space group I4/mmm, lies 29 meV per atom above the crystal.", "The relaxed crystal is itself among the listed phases, one from the Materials Project, and the Materials Project or the COD lists a sample in its space group."]}, "run_times": {"relaxation_and_ground_state": ["r²SCAN single point, 9 runs (spin-polarised): from 10 s (4 atoms, 256 k-points) to 87 s (16 atoms, 256 k-points, light settings) on 4 vCPUs (Intel Xeon), summing to 5.1 min.", "r²SCAN relaxation (4 atoms, 864 k-points, spin-polarised, 4 steps): 35 s on 4 vCPUs (Intel Xeon).", "r²SCAN relaxation, 2 runs (spin-polarised): 33 s (4 atoms, 4,394 k-points, 4 steps) and 48 s (8 atoms, 432 k-points, 5 steps) on 16 vCPUs (Intel Xeon).", "r²SCAN single point with band energies (4 atoms, 4,394 k-points, bands at 176 k-points, spin-polarised): 49 s on 4 vCPUs (Intel Xeon).", "Together these used 48 vCPU-minutes."]}}